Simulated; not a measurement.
{"formula": "LuP3O9", "space_group": "Cc", "property": "relaxed structure and formation energy", "method": {"name": "r²SCAN", "program": "dft", "known_error": "On oxides and halides in our tests, it missed measured formation enthalpies by 0.07 eV per atom and volumes by 1% on average. Its competing phases and elements may have used any of our builds. Put on one zero, their energies agreed within 0.13 meV per atom in nine of ten, but about one magnetic run in fifty ended in another state."}, "notes": ["A learned potential took the relaxation's first steps, and DFT finished it. No distortion of lower symmetry was looked for, except any that an order of spins or orbitals brings, so the crystal may be unstable against one.", "The hull is built from a list of measured and predicted phases of these elements, in the same method. Most of those were relaxed by a learned potential and then loosely by DFT, which in a few left the potential's cell as it was.", "A label such as P1 counts that element's sites, in the structure's order.", "The formation energy is relative to hcp Lu (ferromagnetic in r²SCAN, unlike the real metal; the moments lower that metal by about 25 meV per Lu atom), black P (measured enthalpies usually start from red P or else from white P, which lies higher) and O₂ molecules.", "The relaxed crystal is itself among the listed phases, one from the Materials Project.", "The gap in r²SCAN is typically 20 to 30% too narrow, by our tests."], "structure": {"cell": {"a": 14.032, "b": 6.687, "c": 9.972, "beta": 127.51}, "sites": [["Lu", "4a", 0, 0.2338, 0], ["P", "4a", 0.1499, 0.4129, 0.8336], ["P", "4a", 0.2574, 0.0778, 0.773], ["P", "4a", 0.3497, 0.3951, 0.6651], ["O", "4a", 0.0626, 0.3226, 0.8542], ["O", "4a", 0.1024, 0.4863, 0.1709], ["O", "4a", 0.1359, -0.0075, 0.1275], ["O", "4a", 0.2291, 0.4289, 0.4798], ["O", "4a", 0.2476, 0.2489, 0.876], ["O", "4a", 0.3213, 0.1828, 0.7037], ["O", "4a", 0.3441, 0.0718, 0.3988], ["O", "4a", 0.3633, 0.4531, 0.285], ["O", "4a", 0.4524, 0.3716, 0.6594]], "relaxed_in": "r²SCAN", "before_relaxation": {"source": "a calculated one from the Materials Project", "space_group": "Cc", "cell": {"a": 13.934, "b": 6.669, "c": 9.894, "beta": 127.25}, "sites": [["Lu", "4a", 0, 0.2351, 0], ["P", "4a", 0.1483, 0.4118, 0.8323], ["P", "4a", 0.2573, 0.0749, 0.7718], ["P", "4a", 0.35, 0.3962, 0.6659], ["O", "4a", 0.0583, 0.3241, 0.8495], ["O", "4a", 0.1037, 0.4831, 0.1719], ["O", "4a", 0.1374, 0.0011, 0.1267], ["O", "4a", 0.2291, 0.4365, 0.4829], ["O", "4a", 0.2438, 0.2442, 0.8724], ["O", "4a", 0.3195, 0.1836, 0.7006], ["O", "4a", 0.3463, 0.0707, 0.3996], ["O", "4a", 0.3665, 0.4559, 0.2905], ["O", "4a", 0.4517, 0.3723, 0.6569]]}}, "values": {"formation_energy_eV_per_atom": -2.708, "energy_above_hull_meV_per_atom": 11, "cohesive_energy_eV_per_atom": 5.79, "band_gap_eV": 6.39, "gap_is_direct": true, "least_direct_gap_eV": 6.39, "density_g_per_cm3": 3.69, "volume_Å3_per_atom": 14.27, "magnetic_order": "none", "dimensions_of_bonding": 3, "is_polar": true, "nearest_neighbours_Å": {"P–O": 1.48, "Lu–O": 2.18}, "neighbours": {"Lu": "6 O at 2.18 to 2.21 Å [LuO₆ octahedron, angles 82 to 103°]", "P1, P2 and P3": "4 O at 1.48 to 1.60 Å", "O1, O2, O3, O7, O8 and O9": "1 P at 1.48 to 1.49 Å and 1 Lu at 2.18 to 2.21 Å", "O4, O5 and O6": "2 P at 1.58 to 1.60 Å (136 to 145° apart)"}, "lowest_mixture_of_other_formulas": [{"formula": "LuP5O14", "space_group": "C2/c", "share_of_atoms": 0.513, "formation_energy_eV_per_atom": -2.523, "structure_is_from": "the Materials Project"}, {"formula": "Lu2P4O13", "space_group": "C222_1", "share_of_atoms": 0.487, "formation_energy_eV_per_atom": -2.88, "structure_is_by_analogy": true}], "energy_above_that_mixture_meV_per_atom": -12}, "measured": ["Measured on LuP3O9 (R-3): volume 14.67 Å³/atom (100 K, diffraction)."], "notes_on_the_results": {"notes": ["Through its 6 O, Lu shares corners with 6 P. Through its 4 O, each P shares corners with 2 Lu and 2 P (P–O–P 136 to 145°).", "The crystal lies 11 meV per atom above another structure of this formula, one from the Materials Project in space group P2_1/m. That structure has a formation energy of −2.719 eV per atom and 14.0 Å³ per atom, and is listed with 52 atoms in its primitive cell. On its own mesh of k-points, that structure's gap is 6.6 eV in r²SCAN.", "No moments survive from a start with parallel spins.", "The band gap is direct, at Γ."]}, "run_times": {"relaxation_and_ground_state": ["The learned potential PET-MAD, first guess at the structure, which DFT may not use (26 atoms): 14 s on 4 vCPUs (Intel Xeon).", "r²SCAN single point, 2 runs (26 atoms): 26 s (30 k-points, spin-polarised) and 61 s (108 k-points) on 4 vCPUs.", "r²SCAN relaxation (26 atoms, 30 k-points, 6 steps): 30 s on 4 vCPUs (AMD EPYC).", "r²SCAN single point with band energies, 2 runs (26 atoms, 30 k-points): 33 s (bands at 16 k-points) and 75 s (bands at 61 k-points) on 4 vCPUs (Intel Xeon).", "Together these used 16 vCPU-minutes."]}}